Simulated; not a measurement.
{"formula": "Mg2SiO4", "space_group": "P-3m1", "property": "point defect", "of": {"defect": "Sm on Mg's site", "site": ["Mg", "1a", 0, 0, 0]}, "method": {"name": "r²SCAN supercell at one k-point, searched from several starting structures in PBEsol, corrected for its size, and set against HSE06's band edges, with the 4f electrons of Sm held in the core, as many as Sm³⁺ has", "program": "VASP 6.6.1, with our DFT code for the band edges and the permittivity, and pydefect 0.10.1 for the correction", "known_error": "This sort of defect wasn't checked systematically, but donors' levels deeper than 0.1 eV were 0.4 eV from measured ones on average, and anion vacancies' 0.6 eV; any level at which the 4f shell of Sm gains or loses an electron is missing, and so is any charge that needs one; formation energies were 0.5 eV off for Schottky and Frenkel pairs, nearly all in halides, and a like calculation of neutral oxygen vacancies was 0.8 eV off."}, "notes": ["The remaining notes are on the crystal's structure and ground state.", "A real form can lie above another if it is made at high pressure or temperature. DFT can also misrank two forms, as r²SCAN puts rutile above anatase, and hcp Co above bcc.", "The gap in r²SCAN is typically 20 to 30% too narrow, by our tests."], "caution": "Some of these results are doubtful; see the notes after them.", "values": {"host_band_gap_eV": 6.67, "stable_charges": [1, 0], "further_charges_may_be_stable": true, "transition_levels": [{"charges": "+1/0", "above_valence_band_eV": 5.75, "below_conduction_band_eV": 0.92, "kind": "electron localised at the defect"}], "formation_energy_with_fermi_level_at_valence_band_top_eV": {"+1": -4.38, "0": 1.37}, "formation_energy_with_fermi_level_in_mid_gap_eV": -1.04, "growth_for_these_energies": {"favours_the_defect": "most", "chemical_potentials_from_elements_at_0_K_eV": {"Sm": -2.76, "Mg": -1.35}, "in_equilibrium_with": ["the phases into which the crystal would decompose, in its place", "elemental Si", "solid Mg₁₄Si₅O₂₄", "solid MgSiO₃ from the Materials Project", "solid Sm₂SiO₅ from the Materials Project"]}, "unpaired_electrons_outside_4f_shells": {"+1": 0, "0": 1}, "capture_of_a_carrier": {"charge_before": 0, "captures": "hole", "zero_phonon_line_eV": 5.75, "relaxation_energy_eV": 0.71, "mean_phonon_energy_meV": 92, "huang_rhys_factor": 7.8, "classical_barrier_to_nonradiative_capture_eV": 8.89, "emission_peak_if_radiative_eV": 5.04, "emission_width_at_300_K_eV": 0.62}}, "structure": {"cell": {"a": 5.939, "c": 4.777}, "sites": [["Mg", "1a", 0, 0, 0], ["Mg", "3f", 0.5, 0, 0.5], ["Si", "2d", "1/3", "2/3", 0.073], ["O", "2d", "1/3", "2/3", 0.735], ["O", "6i", 0.1884, 0.8116, 0.2232]], "relaxed_in": "r²SCAN", "starting_structure": "a calculated one from the Materials Project"}, "ground_state": {"method": "r²SCAN", "program": "our DFT code", "energy_above_hull_meV_per_atom": 66, "magnetic_order": "none"}, "notes_on_the_results": {"notes": ["Charges from +1 to −1 were calculated, in a supercell of 84 atoms whose images lie 9.6 Å apart. There, at one mean-value k-point, away from Γ, VASP relaxed ten defect structures with PBEsol, and then, with r²SCAN, the best at each charge that the defect held. A relaxation stops, often at its first step in the second functional, once it is predicted to gain under 4 meV more in the first or 8 meV in the second, and that gain is counted. One that runs out of steps may have up to 50 meV left. The size correction (after Kumagai and Oba) uses a static permittivity of 6.7 to 7.9 by axis. Of two sites it is on the one that is lowest at a charge of +1, by 2.79 eV in PBEsol. Its other charges were started only there, and on another site its levels may differ.", "Aligned by the mean electrostatic potential, HSE06's valence-band top lies 0.87 eV below r²SCAN's, and its conduction-band bottom 0.18 eV above r²SCAN's, whose gap is 5.62 eV with the supercell's settings. Unless it is said below, a deep level stays put while those edges move, so its depth changes by that edge's shift.", "At the level (+1/0) the electron is localised on a single Sm (one with 6 O neighbours). Its energy is taken from the orbital that it fills, in the distorted cell with that orbital empty, since r²SCAN would spread it out, and moves with the conduction-band bottom from r²SCAN to HSE06. It isn't known whether the defect can turn negative, since no starting structure put a second electron into the first one's distortion.", "At a charge of +1, it has 6 O at 2.31 Å, where Mg had 6 O at 2.21 Å. At a charge of 0 the defect has the localised electron. 74% of its orbital is on one Sm. The Sm's 6 bonds to O, of 2.31 Å, lengthen by 0.04 Å.", "Lower forms of this crystal don't count as competing phases. So where a listed phase is only such a form with defects in it, as judged by its atoms' distances to their neighbours, its energy is raised by this crystal's height above that form. These energies put the crystal 38 meV per atom above its competing phases of other formulas, so it is taken as level with them, which narrows the chemical potentials' range or fixes them.", "At a charge of 0 the defect can capture a hole from the valence-band top, which frees 5.75 eV. The atoms then move, by 0.9 amu^½ Å in mass-weighted distance, and give 0.71 eV to phonons, so the emission peaks at 5.04 eV. Of that relaxation, 0.44 eV is the correction for the cell's size, mostly for the ions' polarisation beyond it. The motion and its forces are only those within the cell. By the forces that set off that motion, the phonons' mean energy is 92 meV, and so the Huang–Rhys factor is 7.8. That makes the band 0.60 eV wide at half its height in the cold, and 0.62 eV at 300 K. The two states' parabolas cross 8.9 eV up, which is the classical barrier to capture without light. Any error in HSE06's gap passes into these energies. Stiff modes rule the phonons' mean energy, so the Huang–Rhys factor is a lower bound. This isn't the light of a transition within Sm's own d or f shells, which wasn't calculated. The hole is taken from its band's edge, though by this method it first traps itself in this crystal, by 0.86 eV, which would lower the zero-phonon line by as much. In our tests in GaN, this method's emission peaks were 0.15 to 0.9 eV too low.", "The 4f electrons of Sm are held in the core, so any band edge, level or trapping that they would bring is left out. At a charge of −1 the extra electrons spread widely from each of the search's usual starting structures that settled in PBEsol, whose conduction band lies too low. So three distorted starting structures were relaxed again at a k-point where that band lies 1.14 eV higher. None gave a settled structure with those electrons localised in the gap. A DX centre isn't ruled out.", "O₂ is taken as no richer than at 1000 K and 1 bar, and all else is at 0 K. With the Fermi level less than 4.38 eV above the valence-band top its energy is below zero, so it would form until it had pushed the Fermi level back.", "Only the nearest neighbours are listed, so longer bonds may be left out. HSE06 often makes so wide a gap too narrow, by a few tenths of an eV or, in the widest, by over 2 eV, so levels may lie further from one edge or both than is given, and one just inside the true gap may be missed. The edges' error also passes into the formation energies of charged states, and of those with a shallow or localised carrier.", "The remaining notes are on the crystal's structure and ground state.", "The crystal lies 66 meV per atom above another structure of this formula, a measured one (COD 9014297) in space group Pnma."]}, "run_times": {"this_property": ["Our DFT code, r²SCAN single point (14 atoms, 80 k-points): 6 s on 4 vCPUs (AMD EPYC).", "Our DFT code, HSE06 single point (14 atoms, 48 k-points): 13 s on 16 vCPUs (AMD EPYC).", "Our DFT code, r²SCAN single point with band energies (14 atoms, 150 k-points, bands at 4 k-points): 9 s on 4 vCPUs (AMD EPYC).", "Our DFT code, r²SCAN DFPT Γ-point phonons, permittivity and Born charges with their ground state (14 atoms, 80 k-points, further k-points of its own for the field's response): 19 s on 16 vCPUs (AMD EPYC).", "pydefect, finite-size charge corrections, 14 runs: 2 to 3 s each on 4 vCPUs, summing to 38 s.", "Its runs, timed or not, include those on the perfect crystal, and any on an element, but not those behind its hull of competing phases."]}}